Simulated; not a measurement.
{"formula": "Sr4Hf1.143Ti1.857O10", "space_group": "I4/mmm", "property": "random alloy", "of": {"alloy": "Sr4(Hf1-xTix)3O10", "x": 0.619}, "method": {"name": "r²SCAN on a special quasirandom cell of 119 atoms, at 0 K and without the entropy of mixing; the gap is HSE06's without spin–orbit coupling, self-consistent on one k-point, plus what a dense mesh adds in the end members, and with degenerate band edges averaged", "program": "The DFT code, and icet 4.0 for the arrangement", "known_error": "In our tests on 25 oxides of early transition metals to which it gave 2 to 4 eV, HSE06 missed the measured gap, mostly an edge of absorption, by 0.4 eV on average, and was usually too wide; in 15 alloys, mostly of tetrahedral semiconductors, its bowing was 0.2 eV off on average."}, "notes": ["In our tests two codes' mixing energies differed by up to 1.3 meV per atom, which here would be 0.03 eV in the interaction parameter.", "The distances are means over each shared site's 6 nearest atoms.", "Hf is spread evenly over 2 kinds of site, though real atoms may prefer one.", "The formation energy is relative to fcc Sr (ferromagnetic in r²SCAN, unlike the real metal; the moments lower that metal by about 8 meV per Sr atom), hcp Hf, ω-Ti (lower in r²SCAN than its usual form) and O₂ molecules.", "Coordinates of k are in the reciprocal axes of the conventional cell."], "structure": {"cell": {"a": 3.988, "c": 28.45}, "sites": [["Sr", "4e", 0, 0, 0.2968], ["Sr", "4e", 0, 0, 0.4307], [{"Hf": 0.381, "Ti": 0.619}, "2a", 0, 0, 0], [{"Hf": 0.381, "Ti": 0.619}, "4e", 0, 0, 0.1409], ["O", "4c", 0, 0.5, 0], ["O", "4e", 0, 0, 0.07], ["O", "4e", 0, 0, 0.2104], ["O", "8g", 0, 0.5, 0.1398]], "relaxed_in": "r²SCAN", "starting_structure": "one between the relaxed Sr4Hf3O10 and Sr4Ti3O10, both begun in the structure of Sr4Hf3O10, which is a calculated one from the Materials Cloud three-dimensional crystals database, as copied in the data set Massive Atomic Diversity"}, "values": {"band_gap_eV": 3.78, "band_gap_with_spin_orbit_eV": 3.77, "gap_type": "indirect", "valence_top_at": "zone-boundary point k = (0.5, 0.5, 0)", "conduction_bottom_at": "Γ", "least_direct_gap_eV": 4.06, "bowing_at_this_x_eV": 1.33, "end_members_gaps_in_this_structure_eV": {"Sr4Hf3O10": 5.29, "Sr4Ti3O10": 3.36}, "mixing_energy_meV_per_atom": 5.4, "interaction_parameter_eV_per_shared_site": 0.13, "formation_energy_eV_per_atom": -3.457, "density_g_per_cm3": 5.9, "volume_Å3_per_atom": 13.31, "volume_above_vegards_law_percent": 0.0, "mean_nearest_neighbour_distances_Å": {"Hf–O": 2.06, "Ti–O": 1.97}}, "ground_state": {"method": "r²SCAN", "program": "dft", "energy_above_hull_meV_per_atom": 22}, "notes_on_the_results": {"notes": ["By a learned potential, Sr4Hf3O10 would distort in this structure and gain 16 meV per atom. Its energy and volume leave that out, while the alloy's cell was free to distort, so the mixing energy may be too low, and the departure from Vegard's law may be the distortion's.", "Among measured and predicted phases the hull is of Sr3Ti2O7 (I4/mmm), SrHfO3 (Pnma) and Sr2TiO4 (I4/mmm), and lies 17 meV per atom below the end members in this structure, from which the mixing energy is taken.", "The structure is the supercell's average, in Sr4Hf3O10's symmetry, and the atoms lie up to 0.46 Å from its sites. A learned potential took the relaxation's first steps, and DFT finished it."]}, "run_times": {"this_property": ["r²SCAN single point, 3 runs (17 atoms): from 6 s (25 k-points) to 12 s (49 k-points, spin-polarised) on 4 vCPUs (AMD EPYC), summing to 29 s.", "r²SCAN relaxation (17 atoms, 49 k-points, 4 steps): 10 s on 4 vCPUs (AMD EPYC).", "r²SCAN single point with band energies, 2 runs (17 atoms, 49 k-points): 7 s (bands at 7 k-points) and 12 s (bands at 34 k-points) on 4 vCPUs (AMD EPYC).", "r²SCAN+SOC single point with band energies (17 atoms, 25 k-points, bands at 9 k-points): 7 s on 16 vCPUs (AMD EPYC).", "The learned potential PET-MAD, first guess at the structure, which DFT may not use (17 atoms): 13 s on 4 vCPUs (Intel Xeon).", "r²SCAN single point, 4 runs (17 atoms): from 12 s to 16 s (both of those: 56 k-points) on 4 vCPUs (AMD EPYC), summing to 56 s.", "r²SCAN relaxation (17 atoms, 49 k-points, 4 steps): 10 s on 4 vCPUs (Intel Xeon).", "r²SCAN relaxation (119 atoms, 2×2×2 k-mesh, 6 steps): 96 s on 16 vCPUs (AMD EPYC).", "r²SCAN single point with band energies, 4 runs (17 atoms): from 6 s (7 k-points, bands at 2 k-points) to 16 s (49 k-points, bands at 44 k-points) on 4 vCPUs (AMD EPYC), summing to 38 s.", "r²SCAN single point with band energies (119 atoms, 1 k-point, bands at 3 k-points): 28 s on 16 vCPUs (AMD EPYC).", "The learned potential PET-MAD, relaxations of the shaken end members, with the choice of their supercell (119 atoms): 99 s on 4 vCPUs (Intel Xeon).", "HSE06 single point with band energies, 4 runs (17 atoms, bands at 2 k-points): from 12 s (49 k-points) to 24 s (7 k-points) on 16 vCPUs (AMD EPYC), summing to 74 s.", "icet and the learned potential PET-MAD, search for a special quasirandom structure, and its relaxation to start DFT from (119 atoms): 75 s on 4 vCPUs (Intel Xeon).", "r²SCAN+SOC single point with band energies, 2 runs (17 atoms, 7 k-points, bands at 2 k-points): 13 to 21 s each on 4 vCPUs (AMD EPYC).", "HSE06 single point with unfolded bands (119 atoms, 1 k-point, bands at 2 k-points): 31 min on 16 vCPUs (AMD EPYC).", "Together these used 9.7 vCPU-hours.", "Of these, the runs added for a random alloy's supercell (methods run: r²SCAN, a learned potential, HSE06, r²SCAN+SOC) used 9.7 vCPU-hours.", "A calculation may also rest on runs that weren't added for it.", "Its runs, timed or not, include those on its pure end members."]}}